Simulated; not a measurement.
{"formula": "Pa3Sb4", "space_group": "I-43d", "property": "surface energy and work function", "of": {"face": "(1 0 0)", "termination": "half a plane of Pa, with 2 Sb at 0.73 Å beneath it as cut"}, "method": {"name": "r²SCAN+rVV10 on a slab", "program": "dft", "known_error": "In our r²SCAN tests on four faces of Fe and Ni, work functions were 0.25 to 1.0 eV too low, and Fe's mean surface energy matched measurement; other magnets' are untested."}, "notes": ["The slab was started in the crystal's magnetic order, and no other was tried at the face.", "Its f electrons can settle in other orbitals than the crystal's, which isn't checked directly. In our tests that moved a metal's surface energy by about 0.1 J/m², and made an oxide's far too high.", "The surface stress is rough: in our test on one face of a metal, it went from 0.8 to 1.9 N/m with the mesh and the thickness.", "The moments are sizes, for each element's outermost atoms, however deep those lie. Each is within a sphere whose radius is about 0.4 of its atom's shortest bond, so a change in that bond at the face changes the value by that alone.", "The cut leaves half of one plane on each side, and a face that ends in a whole plane can have very different values.", "The cut breaks 19.1 Pa–Sb (3.13 to 3.21 Å) bonds per nm², for the two new faces together.", "The slab is bare and stoichiometric. A learned potential (PET-OMat) chose its cut and starting positions, from which r²SCAN+rVV10 relaxed it. A reconstruction may have been missed, and no other thickness was tried.", "The values leave out spin–orbit coupling.", "The remaining notes are on the crystal's structure and ground state.", "Few compounds of Pa have been made, so a missing competing phase is likelier than usual.", "A partly filled 5f shell has several states in r²SCAN, and a calculation can end in one that is up to 0.1 eV per atom above the lowest, with another gap and another ranking of the magnetic orders. In our tests, r²SCAN's volumes for metals with moments on uranium, plutonium or americium ran from 6% too small to 15% too large.", "The ground state's moments on protactinium are the spins alone, without the orbital moments that spin–orbit coupling brings. The real moments on protactinium, and their order, may be quite different, and in many such metals they vanish.", "DFT can miss strong correlation in the 5f bands of protactinium, so the real states at the Fermi level may be quite different.", "r²SCAN+rVV10 can give a metal moments that are too large, or that the real one lacks, and can choose the wrong order."], "caution": "The crystal's structure or ground state is in some doubt; see the notes after the results.", "structure": {"cell": {"a": 9.157}, "sites": [["Pa", "12a", 0.375, 0, 0.25], ["Sb", "16c", 0.0793, 0.0793, 0.0793]], "relaxed_in": "r²SCAN+rVV10", "starting_structure": "a calculated one from the Materials Project", "slab": {"atoms": 84, "thickness_A": 13.7, "surface_cell": {"a": 9.16, "b": 18.31, "gamma": 90.0}}}, "values": {"surface_energy_J_per_m2": 1.21, "work_function_eV": 3.77, "tensile_surface_stress_averaged_over_directions_N_per_m": 0.7, "outer_atoms_move_out_from_slab_middle_A": {"Pa": -0.46}, "moment_within_spheres_of_topmost_atoms_μB": {"Pa": 1.12}, "their_moment_within_spheres_in_the_crystal_μB": {"Pa": 0.85}}, "ground_state": {"method": "r²SCAN+rVV10", "program": "dft", "energy_above_hull_meV_per_atom": 0, "magnetic_order": "ferromagnetic"}, "notes_on_the_results": {"notes": ["Another cut of this face gives 1.21 J/m², as the mean of its two sides.", "Another cut of this face gives 1.14 J/m², as the mean of its two sides.", "The remaining notes are on the crystal's structure and ground state.", "Spin–orbit coupling takes the ground state's density of states at the Fermi level from 1.41 to 1.78 per eV per atom. So large a change may come from a sharp peak, and is then unreliable."]}, "run_times": {"this_property": ["The learned potential PET-OMat, first guess at the structure, which DFT may not use (14 atoms): 8 s on 4 vCPUs (AMD EPYC).", "The learned potential PET-OMat, screening and relaxations of candidate slabs, 4 runs: from 34 s (at most 96 atoms, 1 face) to 1.7 min (at most 96 atoms, 7 faces) on 16 vCPUs, summing to 4.7 min.", "r²SCAN+rVV10 relaxation in a fixed cell, 5 runs (spin-polarised, cell with vacuum): from 4.3 min (28 atoms, 25 k-points, 7 steps) to 9.0 min (42 atoms, 15 k-points, 6 steps) on 16 vCPUs, summing to 31 min.", "r²SCAN+rVV10 relaxation in a fixed cell, 2 runs (spin-polarised, cell with vacuum): 10 min (84 atoms, 8 k-points, 8 steps) and 21 min (56 atoms, 15 k-points, 10 steps) on 32 vCPUs.", "r²SCAN+rVV10 relaxation in a fixed cell (42 atoms, 16 k-points, spin-polarised, cell with vacuum, 6 steps): 27 s on one H100 GPU.", "r²SCAN+rVV10 single point, 3 runs (spin-polarised): from 16 s (14 atoms, 540 k-points) to 23 s (42 atoms, 35 k-points, cell with vacuum) on one H100 GPU, summing to 55 s.", "r²SCAN+rVV10 single point, 8 runs (spin-polarised): from 3.6 min (28 atoms, 49 k-points, cell with vacuum) to 14 min (42 atoms, 36 k-points, cell with vacuum) on 16 vCPUs, summing to 64 min.", "r²SCAN+rVV10 single point, 2 runs (spin-polarised, cell with vacuum): 6.4 min (84 atoms, 18 k-points) and 12 min (56 atoms, 28 k-points) on 32 vCPUs (Intel Xeon).", "Together these used 53 vCPU-hours and 82 s of an H100.", "These runs were for 8 cuts of its faces together."]}}